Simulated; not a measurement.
{"material": "amorphous Hf₅₁Zr₂₅Al₁₄Ti₁₀ oxide", "family": "amorphous high-κ oxides", "design": {"base": "Hf", "second": "Zr", "second_percent": 25, "third": "Al", "third_percent": 14, "fourth": "Ti", "fourth_percent": 10, "nitrogen": 0}, "nominal_atomic_percent": {"Al": 4.78, "Hf": 17.41, "O": 65.87, "Ti": 3.41, "Zr": 8.53}, "method": "One cell of this glass, which learned potentials quenched from the melt and DFT then relaxed. One cell's values scatter about the glass's. Springs kept the hot anions from pairing. So fast a quench leaves more disorder than a real glass has, and the composition may really crystallise or unmix. VASP then calculated the cells in r²SCAN+rVV10 at one k-point, without spin. A cell counts as relaxed if no force is over 0.15 eV/Å. A learned potential proposes how the ions follow a strain or a field, and directions in which it slides are pinned. That can leave one cell's modulus a fifth too high. The moduli are Voigt's averages, an upper bound. Neighbours are counted within 1.32 times the cation's usual distance to its three nearest anions, and their means are over the cations. The mean bond length averages each kind of bond's median. The formation energy is from the elements' crystals and molecules, whose runs had their own cutoff and k-meshes, with no correction. The electrons' responses are plain r²SCAN's. The spectrum is of independent electrons on a finer mesh, with the empty bands raised by HSE06's shift. Tauc's line is fitted where α is 30,000 to 200,000 per cm, and no gap is given where it ends well below the cells' lowest transitions. The index is at 633 nm, from ε∞ in a finite field, with that spectrum's dispersion.", "check_against_measurements": {"summary": "Against measurements on dense films and bulk glasses of oxides and oxynitrides, this method's mean error, and its root-mean-square error in a change, were: density 1% low and 5% (45 cases); Young's modulus 18% low and 21% (29 cases); index 1% high and 3% (34 cases); dielectric constant κ 3% low and 37% (76 cases); Tauc gap 13% low and 23% (31 cases, and 1 with no value). Over amorphous materials of all sorts, they were 1% high and 2% for 50 bond lengths, and 1% high and 13% for 53 coordination numbers. No formation energy or thermal conductivity was compared.", "properties": {"density": {"bar": "met", "least_change_taken_as_resolved": "12%"}, "Young's modulus": {"bar": "missed, with an error in a change of 21% (23% among films), against a bar of 11% and 64% for predicting no change", "least_change_taken_as_resolved": "26%"}, "refractive index": {"bar": "missed, with an error in a change of 4.1% among films, against a bar of 3.5% and 19% for predicting no change", "least_change_taken_as_resolved": "7%"}, "dielectric constant κ": {"bar": "missed, with an error in a change of 37% (45% among films), against a bar of 15% and 90% for predicting no change", "least_change_taken_as_resolved": "57%"}, "Tauc gap": {"bar": "missed, with an error in a change of 23%, against a bar of 9% and 39% for predicting no change", "least_change_taken_as_resolved": "26%"}, "mean bond length": {"bar": "missed, with an error in a change of 2.7% among films, against a bar of 2% and 22% for predicting no change", "least_change_taken_as_resolved": "4%"}, "mean coordination number": {"bar": "missed, with an error in a change of 13% (15% among films), against a bar of 10% and 69% for predicting no change", "least_change_taken_as_resolved": "17%"}}}, "atoms_in_the_cell": {"Al": 6, "Hf": 17, "O": 65, "Ti": 3, "Zr": 8}, "density_g_per_cm3": 7.468, "youngs_modulus_gpa": 180.343, "mean_coordination": 6.265, "mean_bond_length_angstrom": 2.07, "formation_energy_ev_per_atom": -3.616, "bulk_modulus_gpa": 155.869, "shear_modulus_gpa": 68.983, "failures": [], "structure_from_the_learned_potential": {"cubic_cell_side_angstrom": 10.447, "positions_angstrom": {"Al": [[9.067, 1.961, 10.395], [4.13, 0.393, 7.71], [2.868, 3.302, 6.761], [10.08, 10.131, 8.04], [2.551, 9.495, 9.892], [0.593, 7.053, 9.493]], "Hf": [[3.031, 4.937, 9.47], [1.585, 1.015, 2.196], [4.263, 2.021, 0.577], [9.821, 4.197, 7.461], [5.565, 7.902, 8.97], [7.303, 7.368, 3.941], [9.188, 7.422, 6.946], [5.273, 9.078, 1.709], [9.89, 1.94, 5.243], [2.156, 6.846, 1.689], [5.588, 5.23, 1.362], [10.076, 9.374, 3.881], [7.006, 10.294, 6.201], [4.395, 1.103, 4.356], [7.172, 1.478, 2.877], [2.966, 3.917, 3.7], [4.736, 5.718, 6.19]], "O": [[2.883, 1.69, 7.624], [1.653, 8.109, 0.144], [0.264, 9.867, 1.911], [6.933, 8.997, 0.247], [0.412, 1.862, 0.621], [6.728, 3.408, 2.055], [6.711, 8.487, 5.419], [8.357, 5.508, 3.766], [3.154, 9.392, 8.141], [9.234, 3.657, 0.669], [2.432, 3.186, 10.344], [6.009, 6.221, 9.956], [3.474, 7.557, 5.338], [5.734, 0.736, 1.068], [4.847, 1.33, 9.136], [6.066, 4.207, 6.611], [6.818, 1.459, 7.551], [1.33, 9.1, 5.42], [0.974, 7.824, 3.269], [4.532, 4.731, 2.945], [9.878, 5.978, 8.522], [8.721, 9.491, 6.989], [7.854, 4.426, 8.617], [6.001, 7.356, 2.369], [9.519, 7.517, 0.023], [3.137, 4.761, 5.617], [6.137, 5.896, 4.802], [0.746, 6.561, 6.162], [3.709, 2.131, 2.539], [2.831, 0.486, 0.559], [8.514, 2.987, 6.347], [9.265, 7.697, 4.867], [6.076, 2.322, 4.479], [4.418, 6.994, 7.663], [1.174, 5.479, 0.236], [2.097, 6.51, 8.563], [5.996, 9.633, 8.053], [3.078, 2.414, 5.152], [5.816, 10.327, 3.352], [3.684, 5.939, 0.681], [8.934, 0.12, 9.492], [4.812, 0.229, 6.08], [4.085, 4.16, 7.914], [7.336, 2.269, 9.91], [8.425, 0.902, 1.401], [8.376, 0.447, 4.632], [0.279, 8.352, 8.047], [0.078, 1.082, 6.95], [7.627, 5.68, 1.284], [2.929, 10.325, 3.548], [1.06, 10.425, 9.188], [1.938, 5.604, 3.358], [7.539, 7.355, 8.236], [1.41, 3.033, 2.6], [8.46, 8.739, 2.71], [8.602, 2.884, 3.653], [4.327, 8.828, 10.35], [3.496, 8.134, 2.423], [1.461, 3.831, 7.802], [0.284, 3.86, 5.311], [10.254, 4.955, 2.4], [9.888, 2.722, 8.905], [8.75, 5.513, 6.189], [5.008, 3.812, 10.348], [0.478, 0.827, 3.938]], "Ti": [[8.438, 4.307, 2.222], [2.556, 8.576, 4.119], [0.61, 3.853, 1.118]], "Zr": [[9.06, 9.311, 0.84], [2.219, 7.825, 6.989], [7.369, 4.103, 5.092], [6.217, 3.211, 8.42], [8.084, 6.066, 9.737], [1.308, 1.941, 8.966], [0.032, 5.765, 4.451], [6.751, 0.384, 9.592]]}}, "structure_relaxed_by_dft": {"cubic_cell_side_angstrom": 10.435, "positions_angstrom": {"Al": [[9.059, 1.96, 10.374], [4.155, 0.377, 7.71], [2.874, 3.295, 6.76], [10.068, 10.118, 8.029], [2.544, 9.483, 9.881], [0.59, 7.038, 9.48]], "Hf": [[3.046, 4.941, 9.472], [1.578, 1.008, 2.19], [4.248, 2.032, 0.584], [9.804, 4.192, 7.457], [5.562, 7.894, 8.966], [7.298, 7.36, 3.933], [9.16, 7.418, 6.939], [5.251, 9.066, 1.713], [9.907, 1.955, 5.228], [2.12, 6.837, 1.686], [5.577, 5.242, 1.386], [10.055, 9.373, 3.881], [6.998, 10.299, 6.18], [4.387, 1.092, 4.345], [7.163, 1.475, 2.86], [2.94, 3.904, 3.711], [4.741, 5.71, 6.171]], "O": [[2.901, 1.682, 7.627], [1.643, 8.099, 0.135], [0.264, 9.847, 1.911], [6.912, 8.98, 0.253], [0.408, 1.855, 0.612], [6.72, 3.416, 2.073], [6.712, 8.477, 5.42], [8.36, 5.507, 3.755], [3.148, 9.376, 8.133], [9.224, 3.659, 0.655], [2.43, 3.182, 10.338], [5.994, 6.209, 9.955], [3.475, 7.551, 5.334], [5.729, 0.751, 1.082], [4.843, 1.336, 9.143], [6.064, 4.2, 6.592], [6.803, 1.47, 7.532], [1.311, 9.087, 5.399], [0.951, 7.8, 3.264], [4.516, 4.704, 2.959], [9.867, 5.97, 8.513], [8.705, 9.488, 6.985], [7.841, 4.43, 8.594], [5.972, 7.335, 2.366], [9.51, 7.492, 0.031], [3.134, 4.757, 5.618], [6.142, 5.884, 4.781], [0.741, 6.56, 6.158], [3.682, 2.121, 2.547], [2.828, 0.482, 0.557], [8.522, 2.979, 6.329], [9.247, 7.693, 4.86], [6.089, 2.282, 4.482], [4.42, 6.971, 7.657], [1.18, 5.471, 0.215], [2.099, 6.506, 8.555], [5.962, 9.643, 8.05], [3.086, 2.402, 5.164], [5.816, 10.301, 3.352], [3.673, 5.938, 0.702], [8.917, 0.12, 9.474], [4.803, 0.215, 6.066], [4.086, 4.141, 7.911], [7.327, 2.276, 9.904], [8.419, 0.901, 1.382], [8.393, 0.438, 4.625], [0.27, 8.341, 8.039], [0.089, 1.081, 6.939], [7.619, 5.679, 1.294], [2.925, 10.302, 3.533], [1.053, 10.409, 9.179], [1.938, 5.595, 3.357], [7.523, 7.351, 8.236], [1.397, 3.032, 2.585], [8.431, 8.738, 2.703], [8.607, 2.876, 3.632], [4.317, 8.823, 10.338], [3.472, 8.117, 2.414], [1.453, 3.819, 7.779], [0.306, 3.857, 5.275], [10.248, 4.984, 2.364], [9.875, 2.716, 8.892], [8.743, 5.507, 6.178], [4.992, 3.82, 10.352], [0.492, 0.826, 3.927]], "Ti": [[8.447, 4.311, 2.219], [2.551, 8.557, 4.116], [0.619, 3.843, 1.098]], "Zr": [[9.048, 9.293, 0.839], [2.218, 7.809, 6.987], [7.371, 4.097, 5.077], [6.2, 3.215, 8.414], [8.072, 6.052, 9.736], [1.31, 1.935, 8.938], [0.042, 5.787, 4.437], [6.743, 0.393, 9.593]]}}, "run_times": ["melt and quench on the learned potential PET-MAD-S 1.6 (with VASP's single points, to correct its pressure), 6 runs (97 to 102 atoms): 5,152 to 6,897 s each on 4 vCPUs (AMD EPYC).", "r²SCAN+rVV10 relaxation in VASP, 6 runs (97 to 102 atoms): 321 to 2,517 s each on 16 vCPUs (AMD EPYC, Intel Xeon).", "r²SCAN response to a field in VASP, 4 runs (97 to 102 atoms): 1,004 to 2,507 s each on 16 vCPUs (AMD EPYC, Intel Xeon).", "r²SCAN+rVV10 force constants in VASP, 4 runs (97 to 102 atoms): 583 to 911 s each on 16 vCPUs (AMD EPYC, Intel Xeon).", "r²SCAN+rVV10 elastic constants in VASP, 6 runs (97 to 102 atoms): 1,076 to 1,854 s each on 16 vCPUs (AMD EPYC, Intel Xeon).", "HSE06 levels in VASP, 4 runs (97 to 102 atoms): 274 to 349 s each on 16 vCPUs (AMD EPYC).", "r²SCAN optical spectrum in VASP, 4 runs (97 to 102 atoms): 564 to 1,272 s each on 16 vCPUs (AMD EPYC, Intel Xeon)."]}